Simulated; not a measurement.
{"series": "Exchange of hydroxide, oxide or water for HF, to give Ru(IV) with n × fluoride, at a net charge of 0", "what_changes": "the number of ligands, n", "about": "These values are gathered from the members' own records, and the series may have further members that aren't given here. A pair of members is compared in the methods that have both. The methods disagree on it if two put it in opposite orders, each by more than any stated margin, and it's otherwise too close to tell if one is within that margin. Signs are counted likewise. A percentage is null where the mean size is within the margin. Agreement between methods doesn't show that they're right.", "quantities": [{"quantity": "log₁₀ K of exchange, with 12 outer waters", "methods_and_checks": ["Single points in def2-TZVPD and SMD water, with any CCSD(T) in a local approximation (DLPNO) and near its basis limit, on B3LYP-D4's structures and vibrations of the lowest forms that a learned potential proposed, at 25 °C. Any CCSD(T) has ωB97M-V's outer waters. All methods share their arrangements, which scatter by about 6 kJ/mol a solute, so small differences between members may be chance. We found too few measured constants of this sort to check it. As a rough guide, this is the check of our binding constants. Against 553 binding constants that were measured, or follow from measured constants, ωB97M-V's values with 12 outer waters were 2.5 powers of ten off on average (50% of their mean size), with a mean error of +1.8."], "members": [{"member": "n = 1", "note": "[Ru(OH)₄(H₂O)₂] + HF ⇌ [RuF(OH)₃(H₂O)₂] + H₂O.", "ωB97M-V": 2.5, "PBE0-D3(BJ)": 1.3, "r²SCAN-D4": 0.7}, {"member": "n = 2", "note": "[RuF(OH)₃(H₂O)₂] + HF ⇌ [RuF₂(OH)₂(H₂O)₂] + H₂O.", "ωB97M-V": 1.0, "PBE0-D3(BJ)": 0.8, "r²SCAN-D4": 0.2}, {"member": "n = 3", "note": "[RuF₂(OH)₂(H₂O)₂] + HF ⇌ [RuF₃(OH)(H₂O)₂] + H₂O.", "ωB97M-V": -0.4, "PBE0-D3(BJ)": -1.1, "r²SCAN-D4": -1.4}, {"member": "n = 4", "note": "[RuF₃(OH)(H₂O)₂] + HF ⇌ [RuF₄(H₂O)₂] + H₂O.", "ωB97M-V": -0.8, "PBE0-D3(BJ)": -1.5, "r²SCAN-D4": -2.0}], "agreement": {"margin": 0.5, "all methods": {"on_each_member's_sign": {"agree": 2, "disagree": 0, "too_close_to_tell": 2}, "on_each_pair's_order": {"agree": 4, "disagree": 0, "too_close_to_tell": 2}}, "PBE0-D3(BJ) against ωB97M-V": {"on_each_member's_sign": {"agree": 3, "disagree": 0, "too_close_to_tell": 1}, "on_each_pair's_order": {"agree": 4, "disagree": 0, "too_close_to_tell": 2}, "mean_difference": -0.7, "mean_absolute_difference_as_percent_of_the_mean_size": 59.6, "mean_absolute_difference_in_changes_between_members_as_percent_of_their_mean_size": 26.5}, "r²SCAN-D4 against ωB97M-V": {"on_each_member's_sign": {"agree": 2, "disagree": 0, "too_close_to_tell": 2}, "on_each_pair's_order": {"agree": 4, "disagree": 0, "too_close_to_tell": 2}, "mean_difference": -1.2, "mean_absolute_difference_as_percent_of_the_mean_size": 102.1, "mean_absolute_difference_in_changes_between_members_as_percent_of_their_mean_size": 28.3}}}, {"quantity": "log₁₀ K of exchange, with no outer waters", "methods_and_checks": ["Single points in def2-TZVPD and SMD water, with any CCSD(T) in a local approximation (DLPNO) and near its basis limit, on B3LYP-D4's structures and vibrations of the lowest forms that a learned potential proposed, at 25 °C. Each species' form was chosen by ωB97M-V, allowing for outer waters, and so needn't be its lowest without them, or in another method. We found too few measured constants of this sort to check it. As a rough guide, this is the check of our binding constants. Against 553 binding constants that were measured, or follow from measured constants, ωB97M-V's values with no outer waters were 9.3 powers of ten off on average (185% of their mean size), with a mean error of +9.3."], "members": [{"member": "n = 1", "note": "[Ru(OH)₄(H₂O)₂] + HF ⇌ [RuF(OH)₃(H₂O)₂] + H₂O.", "ωB97M-V": 7.7, "PBE0-D3(BJ)": 7.4, "r²SCAN-D4": 7.9, "LC-ωPBE-D3(BJ)": 8.3}, {"member": "n = 2", "note": "[RuF(OH)₃(H₂O)₂] + HF ⇌ [RuF₂(OH)₂(H₂O)₂] + H₂O.", "ωB97M-V": 4.3, "PBE0-D3(BJ)": 4.0, "r²SCAN-D4": 4.7, "LC-ωPBE-D3(BJ)": 4.8}, {"member": "n = 3", "note": "[RuF₂(OH)₂(H₂O)₂] + HF ⇌ [RuF₃(OH)(H₂O)₂] + H₂O.", "ωB97M-V": 3.3, "PBE0-D3(BJ)": 2.9, "r²SCAN-D4": 3.4, "LC-ωPBE-D3(BJ)": 3.9}, {"member": "n = 4", "note": "[RuF₃(OH)(H₂O)₂] + HF ⇌ [RuF₄(H₂O)₂] + H₂O.", "ωB97M-V": 1.2, "PBE0-D3(BJ)": 0.8, "r²SCAN-D4": 1.3, "LC-ωPBE-D3(BJ)": 1.8}], "agreement": {"margin": 0.5, "all methods": {"on_each_member's_sign": {"agree": 4, "disagree": 0}, "on_each_pair's_order": {"agree": 6, "disagree": 0}}, "PBE0-D3(BJ) against ωB97M-V": {"on_each_member's_sign": {"agree": 4, "disagree": 0}, "on_each_pair's_order": {"agree": 6, "disagree": 0}, "mean_difference": -0.35, "mean_absolute_difference_as_percent_of_the_mean_size": 8.5, "mean_absolute_difference_in_changes_between_members_as_percent_of_their_mean_size": 2.0}, "r²SCAN-D4 against ωB97M-V": {"on_each_member's_sign": {"agree": 4, "disagree": 0}, "on_each_pair's_order": {"agree": 6, "disagree": 0}, "mean_difference": 0.2, "mean_absolute_difference_as_percent_of_the_mean_size": 4.8, "mean_absolute_difference_in_changes_between_members_as_percent_of_their_mean_size": 4.9}, "LC-ωPBE-D3(BJ) against ωB97M-V": {"on_each_member's_sign": {"agree": 4, "disagree": 0}, "on_each_pair's_order": {"agree": 6, "disagree": 0}, "mean_difference": 0.575, "mean_absolute_difference_as_percent_of_the_mean_size": 13.9, "mean_absolute_difference_in_changes_between_members_as_percent_of_their_mean_size": 1.5}}}, {"quantity": "the product's shortest bond from the centre to that ligand, in Å", "methods_and_checks": ["B3LYP-D4 in C-PCM water, with no outer waters. Each species' form was chosen by ωB97M-V, allowing for outer waters, and so needn't be its lowest without them, or in another method."], "members": [{"member": "n = 1", "note": "In [RuF(OH)₃(H₂O)₂].", "B3LYP-D4": 1.954}, {"member": "n = 2", "note": "In [RuF₂(OH)₂(H₂O)₂].", "B3LYP-D4": 1.915}, {"member": "n = 3", "note": "In [RuF₃(OH)(H₂O)₂].", "B3LYP-D4": 1.898}, {"member": "n = 4", "note": "In [RuF₄(H₂O)₂].", "B3LYP-D4": 1.881}]}]}